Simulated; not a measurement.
{"formula": "CdAl2Te2Se2", "space_group": "P1", "property": "band gap", "method": {"name": "HSE06, without phonons or spin–orbit coupling, but for the values that name the coupling", "program": "dft", "known_error": "In our tests on 150 semiconductors to which it gave 1 to 4 eV, HSE06 missed the measured gap by 0.3 eV on average, and was up to about 1 eV too narrow in ionic ones."}, "notes": ["HSE06's band edges were sought on its k-mesh, at points where the ground state's bands lie at or near their edges, and where its own levels pointed to a narrower gap. So a place that symmetry doesn't fix is usually taken from those bands, and is only rough.", "The change that spin–orbit coupling makes to the gap is from HSE06 made self-consistent with it.", "In our tests on 16 gaps under 4 eV, HSE06 with the coupling was 0.2 eV narrower than measured on average, and it can be 1 eV narrower in an ionic crystal.", "Coordinates of k are in the reciprocal axes of the conventional cell."], "structure": {"cell": {"a": 5.953, "b": 6.022, "c": 6.965, "alpha": 114.32, "beta": 114.47, "gamma": 90.21}, "sites": [["Cd", "1a", 0, 0, 0], ["Al", "1a", 0.5025, 0.4677, 0.0066], ["Al", "1a", 0.7276, 0.2385, 0.5041], ["Te", "1a", 0.1347, 0.5877, 0.7221], ["Te", "1a", 0.8833, 0.8513, 0.2861], ["Se", "1a", 0.3962, 0.3838, 0.2713], ["Se", "1a", 0.5955, 0.1207, 0.7388]], "relaxed_in": "r²SCAN+rVV10", "starting_structure": "a calculated one from the Open Quantum Materials Database"}, "values": {"band_gap_eV": 2.61, "gap_type": "indirect", "valence_top_at": "near k = (−0.02, 0.33, 0.13)", "conduction_bottom_at": "Γ", "least_direct_gap_eV": 2.69, "least_direct_gap_at": "Γ", "band_gap_with_spin_orbit_eV": 2.52, "gap_type_with_spin_orbit": "direct, or nearly so", "least_direct_gap_with_spin_orbit_eV": 2.52}, "ground_state": {"method": "r²SCAN+rVV10", "program": "dft", "energy_above_hull_meV_per_atom": 18, "band_gap_eV": 2.22, "band_gap_with_spin_orbit_eV": 2.16, "magnetic_order": "none"}, "run_times": {"this_property": ["HSE06 single point with band energies, 2 runs (7 atoms): 18 s (3×3×3 k-mesh, bands at 1 k-point) and 29 s (4×4×4 k-mesh, bands at 3 k-points) on 16 vCPUs (Intel Xeon).", "HSE06+SOC single point with band energies (7 atoms, 3×3×3 k-mesh, bands at 1 k-point): 2.1 min on 16 vCPUs (Intel Xeon).", "Together these used 46 vCPU-minutes."]}}